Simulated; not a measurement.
{"formula": "La2GdMg3Pt2Au", "space_group": "Amm2", "property": "orbital make-up of the electronic states", "method": {"name": "r²SCAN, with Löwdin's projections of the states", "program": "our DFT code", "known_error": "In our tests on 61 crystals, our DFT code and VASP agreed within 0.05 eV on a centre and 1 point on a share nine times in ten, but another choice of orbitals often changes a share by 10 to 60% of itself, and typically moves a centre by 0.1 eV, or by 0.3 for an early metal's d and 0.7 for a metal's p."}, "notes": ["Our DFT code projects the states on free atoms' orbitals, made orthogonal by Löwdin's method, and our own script averages over energy, so counts and shares are approximate.", "A shell's centre is the mean energy of the middle 80% of its filled states, over all its element's atoms, and its marks are the means around their 10% and 90% points. Its count includes its share of the bonds, so a formally empty shell has one too.", "r²SCAN puts Gd's filled 4f states about 3 eV too high, and its empty ones too low.", "Energies are from the Fermi level, and states are counted down to −12 eV, or −17 for La 5d and Gd 5d. A shell may have gaps between its marks, so its centre is a mean and needn't be a level. Weight in a distant band can pull a mark far out, and the centre too.", "Densities of states are of both spins, and are converged to about 5%, except beside narrow peaks and in dips. Those at the Fermi level are averaged over about 0.1 eV, so beside a steep edge they take in its tail.", "The rest of the states lies in shells that aren't named, such as most elements' outer s, or in no orbital, as between the atoms. Most metals' empty p shells aren't projected on, so their neighbours' counts and shares take in part of that weight.", "The d shells of La and Gd are wide enough to take in part of the neighbours' states, so their weight in the filled states and at the Fermi level can be too high.", "The f shell of La is empty in the free atom, so its count is mixed in from other states, and its weight in the filled states and at the Fermi level depends much on the projection.", "These states are calculated without spin–orbit coupling, which would split Au 5d, Gd 4f and Pt 5d.", "The remaining notes are on the crystal's structure and ground state.", "r²SCAN can choose the wrong magnetic order in a metal."], "structure": {"cell": {"a": 4.128, "b": 13.334, "c": 7.626}, "sites": [["La", "4d", 0, 0.2106, 0], ["Gd", "2a", 0, 0, 0.3728], ["Mg", "2b", 0.5, 0, 0.0362], ["Mg", "4e", 0.5, 0.1181, 0.6646], ["Pt", "4e", 0.5, 0.1627, 0.2915], ["Au", "2a", 0, 0, 0.7843]], "relaxed_in": "r²SCAN", "starting_structure": "a calculated one from the Open Quantum Materials Database"}, "values": {"filled_shells": {"La 5d": {"electrons_per_atom": 2.5, "centre_eV": -2.25, "lower_mark_eV": -4.7, "upper_mark_eV": -0.2}, "La 4f": {"electrons_per_atom": 0.2, "centre_eV": -1.96, "lower_mark_eV": -4.0, "upper_mark_eV": -0.1}, "Gd 5d": {"electrons_per_atom": 2.3, "centre_eV": -2.28, "lower_mark_eV": -4.7, "upper_mark_eV": -0.2}, "Gd 4f": {"electrons_per_atom": 7.1, "centre_eV": -5.61, "lower_mark_eV": -5.7, "upper_mark_eV": -5.5}, "Pt 5d": {"electrons_per_atom": 9.0, "centre_eV": -3.44, "lower_mark_eV": -4.0, "upper_mark_eV": -2.8}, "Au 5d": {"electrons_per_atom": 9.7, "centre_eV": -5.21, "lower_mark_eV": -5.6, "upper_mark_eV": -4.7}}, "states_at_the_fermi_level_per_eV_per_atom": 0.69, "mean_states_per_eV_per_atom_in_ranges_from_the_fermi_level": {"−1.5 to 0 eV": 0.46, "−0.3 to 0 eV": 0.74, "0 to 0.3 eV": 0.68, "0 to 1.5 eV": 0.8}, "shares_at_the_fermi_level_percent": {"La 5d": 36, "Gd 5d": 17, "Pt 5d": 5, "La 4f": 4, "Gd 4f": 1, "Au 5d": 1, "the rest": 36}, "states_at_the_fermi_level_per_eV_per_atom_of_its_element": {"La 5d": 1.13, "La 4f": 0.13, "Gd 5d": 1.07, "Gd 4f": 0.061, "Pt 5d": 0.15, "Au 5d": 0.056}}, "ground_state": {"method": "r²SCAN", "program": "our DFT code", "energy_above_hull_meV_per_atom": 5, "magnetic_order": "antiferromagnetic"}, "notes_on_the_results": {"notes": ["Within 1.5 eV of the Fermi level the density of states, per eV and atom and averaged over about 0.1 eV, is highest (3.29) at the upper end of that range. Within 1.5 eV of the Fermi level it is lowest (0.25) at −1.05 eV."]}, "run_times": {"this_property": ["Our DFT code, r²SCAN single point with density of states, 2 runs (18 atoms, 10×10×10 k-mesh for the density of states, spin-polarised): 5.0 min (6×6×6 k-mesh) and 7.2 min (8×8×8 k-mesh) on 16 vCPUs (AMD EPYC)."]}}